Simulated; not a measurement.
{"formula": "Ti3NiPt2Ga2Al", "space_group": "Amm2", "property": "magnetic moments under pressure", "method": {"name": "r²SCAN, from cells of slightly less and more volume with the shape and atoms relaxed, at 0 K", "program": "dft", "known_error": "In our tests of r²SCAN on three strongly magnetic metals, the net moment's fall with pressure was within 12% of the measured one in two of them, but three times too small in YFe₂, and in 29 crystals whose d ln m/d ln V was 1 or more, another meta-GGA found no magnetic order in half, and typically differed by a factor of two in the rest."}, "notes": ["The values leave out spin–orbit coupling.", "The remaining notes are on the crystal's structure and ground state.", "r²SCAN can give a metal moments that are too large, or that the real one lacks, and can choose the wrong order."], "caution": "The crystal's structure or ground state is in some doubt; see the notes after the results.", "structure": {"cell": {"a": 3.04, "b": 12.381, "c": 7.128}, "sites": [["Ti", "2a", 0, 0, 0], ["Ti", "4d", 0, 0.191, 0.4405], ["Ni", "2a", 0, 0, 0.6273], ["Pt", "4e", 0.5, 0.1641, 0.1295], ["Ga", "4e", 0.5, 0.1354, 0.7597], ["Al", "2b", 0.5, 0, 0.3604]], "relaxed_in": "r²SCAN", "starting_structure": "a calculated one from the Open Quantum Materials Database"}, "values": {"log_moment_slope_with_log_volume": 0.11, "hydrostatic_bulk_modulus_GPa": 167}, "ground_state": {"method": "r²SCAN", "program": "dft", "energy_above_hull_meV_per_atom": 0, "magnetic_order": "antiferromagnetic", "kind_of_order_is_decided_in_this_method": false}, "notes_on_the_results": {"notes": ["With 2% less and more volume (steps of 0.02 in ln V), and the shape and atoms relaxed, in the same magnetic order, the pressure changes by +3.49 and −3.21 GPa, which is a bulk modulus of 167 GPa. Each 1% of volume changes a by 0.51%, b by 0.25% and c by 0.24%.", "The integral of the spin density's size, which is 0.20 μB per atom, changes by −0.03% when squeezed and by +0.41% when stretched, so d ln m/d ln V is 0.11.", "The remaining notes are on the crystal's structure and ground state.", "The magnetic order is undecided, since the lowest states are too close to rank with confidence."]}, "run_times": {"this_property": ["r²SCAN relaxation in a fixed cell, 8 runs (18 atoms, 330 k-points, spin-polarised): from 44 s (2 steps) to 1.8 min (5 steps) on 16 vCPUs (AMD EPYC), summing to 8.9 min."]}}